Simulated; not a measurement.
{"formula": "AgCu2TaSe4", "space_group": "P-42m", "property": "Bader charges", "method": {"name": "r²SCAN+rVV10, with Bader's analysis of the density", "program": "our DFT code", "known_error": "In our tests on over 100 crystals, our DFT code's and VASP's mean charges of an element differed by 0.01 e in the median, and by about 0.3 e at most, in perchlorates, where our DFT code's match a calculation with all the electrons."}, "notes": ["A Bader charge is not an oxidation state: in a salt it's usually smaller, and in an alloy it also counts how the atoms share the space.", "Our own script averages the atoms' charges, and gives any maximum of the density on a bond between two like atoms of a non-metal or metalloid to those atoms.", "The values leave out spin–orbit coupling.", "The remaining notes are on the crystal's structure and ground state.", "r²SCAN+rVV10 puts Cu's and Ag's filled d levels too high, so such a compound's gap is typically 0.6 to 1.1 eV too narrow, and can close."], "structure": {"cell": {"a": 5.651, "c": 6.056}, "sites": [["Ag", "1a", 0, 0, 0], ["Cu", "2f", 0.5, 0, 0.5], ["Ta", "1c", 0, 0, 0.5], ["Se", "4n", 0.2555, 0.2555, 0.2748]], "relaxed_in": "r²SCAN+rVV10", "starting_structure": "a calculated one, made by putting other elements into a structure from the Materials Project or the Crystallography Open Database and relaxing it with the learned potential PET-OMat"}, "values": {"mean_charges_e": {"Ag": 0.25, "Cu": 0.34, "Ta": 1.69, "Se": -0.66}, "mean_basin_volumes_Å3": {"Ag": 23.1, "Cu": 14.6, "Ta": 14.5, "Se": 31.7}}, "ground_state": {"method": "r²SCAN+rVV10", "program": "our DFT code", "energy_above_hull_meV_per_atom": 0, "magnetic_order": "none"}, "run_times": {"this_property": ["Our DFT code, r²SCAN+rVV10 single point with Bader charges (8 atoms, 192 k-points): 16 s on 4 vCPUs (AMD EPYC)."]}}